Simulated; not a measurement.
{"formula": "SrNiIn", "space_group": "Pnma", "property": "Bader charges", "method": {"name": "r²SCAN, with Bader's analysis of the density", "program": "our DFT code", "known_error": "In our tests on over 100 crystals, our DFT code's and VASP's mean charges of an element differed by 0.01 e in the median, and by about 0.3 e at most, in perchlorates, where our DFT code's match a calculation with all the electrons."}, "notes": ["A Bader charge is not an oxidation state: in a salt it's usually smaller, and in an alloy it also counts how the atoms share the space.", "Our own script averages the atoms' charges, and gives any maximum of the density on a bond between two like atoms of a non-metal or metalloid to those atoms.", "Electrons between the atoms, as in an electride, count as an atom's unless the density has a maximum there."], "values": {"mean_charges_e": {"Sr": 1.27, "Ni": -0.9, "In": -0.37}, "mean_basin_volumes_Å3": {"Sr": 19.6, "Ni": 22.8, "In": 27.2}}, "structure": {"cell": {"a": 7.524, "b": 4.435, "c": 8.357}, "sites": [["Sr", "4c", 0.0309, 0.25, 0.1776], ["Ni", "4c", 0.2892, 0.25, 0.8792], ["In", "4c", 0.1457, 0.25, 0.5624]], "relaxed_in": "r²SCAN", "starting_structure": "a calculated one from the Alexandria database"}, "ground_state": {"method": "r²SCAN", "program": "our DFT code", "energy_above_hull_meV_per_atom": 123, "magnetic_order": "none"}, "notes_on_the_results": {"notes": ["The remaining notes are on the crystal's structure and ground state.", "Another structure of this formula, one from Alexandria in space group C2/m, lies 79 meV per atom below the crystal."]}, "run_times": {"this_property": ["Our DFT code, r²SCAN single point with Bader charges (12 atoms, 320 k-points): 21 s on 16 vCPUs (Intel Xeon)."]}}